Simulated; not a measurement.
{"formula": "Ba2SrAg3O6", "space_group": "P4/mmm", "property": "magnetic ground state among collinear orders", "method": {"name": "r²SCAN", "program": "dft", "known_error": "On oxides and halides that come out as metals without a U in our tests, it told rightly whether a magnet has a net moment or is an antiferromagnet in 25 of 44, and gave moments to 32 of 38 that have no magnetic order. Its competing phases and elements may have used any of our builds. Put on one zero, their energies agreed within 0.13 meV per atom in nine of ten, but about one magnetic run in fifty ended in another state."}, "caution": "Some of these results are doubtful; see the notes after them.", "structure": {"cell": {"a": 4.072, "c": 12.489}, "sites": [["Ag", "1a", 0, 0, 0], ["Ag", "2g", 0, 0, 0.3613], ["Ba", "2h", 0.5, 0.5, 0.2025], ["Sr", "1d", 0.5, 0.5, 0.5], ["O", "2g", 0, 0, 0.1611], ["O", "4i", 0, 0.5, 0.3669]], "relaxed_in": "r²SCAN", "starting_structure": "a calculated one from the Alexandria database"}, "values": {"magnetic_order": "none", "kind_of_order_is_decided_in_this_method": true, "net_moment_μB_per_formula_unit": 0.0}, "ground_state": {"method": "r²SCAN", "program": "dft", "energy_above_hull_meV_per_atom": 64}, "notes_on_the_results": {"notes": ["No lower state came from starting with parallel or opposed spins.", "By the formula's charges, there are holes on its Ag or its anions, which r²SCAN may spread too far. So the real crystal may have moments or a gap, as most other salts with such holes do in our calculations."]}}